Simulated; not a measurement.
{"formula": "NpV2O6", "space_group": "C2/m", "property": "magnetic ground state among collinear orders", "method": {"name": "r²SCAN+U (U = 1 eV on Np and 1 eV on V)", "program": "dft", "known_error": "On oxides and halides with a U in our tests, it told rightly whether a magnet has a net moment or is an antiferromagnet in 158 of 184, missed measured ordered moments by 0.3 μB on average, and gave an order to 10 of 11 that really have none."}, "notes": ["The moments are spins alone, and a site's is that within a sphere whose radius is about 0.4 of its atom's shortest bond.", "A label such as O2 counts that element's sites, in the structure's order.", "The values with spin–orbit coupling rest on a further run, with no atom moved and the spins started along c. All the others leave it out. A small change in an actinide's spin doesn't show that the coupling matters little.", "The moments on neptunium are the spins alone, without the orbital moment, which opposes the spin and is usually as large or larger. The real moments on neptunium, and their order, may be quite different, or they may vanish.", "In our tests on oxides, the gap in r²SCAN with a U missed measured ones by 0.5 eV on average, and was about as often too wide as too narrow.", "With a U, an order of the d orbitals can distort a crystal far more than it really does."], "caution": "Some of these results are doubtful; see the notes after them.", "structure": {"cell": {"a": 4.918, "b": 8.909, "c": 4.833, "beta": 91.1}, "sites": [["Np", "2a", 0, 0, 0], ["V", "4h", 0, 0.338, 0.5], ["O", "4i", 0.3597, 0, 0.7206], ["O", "8j", 0.188, 0.1787, 0.2813]], "relaxed_in": "r²SCAN+U (U = 1 eV on Np and 1 eV on V)", "starting_structure": "a guess, made by putting other elements into another crystal's structure, and relaxing or resizing it with learned potentials"}, "values": {"magnetic_order": "ferromagnetic", "kind_of_order_is_decided_in_this_method": false, "net_moment_μB_per_formula_unit": 5.0, "magnetisation_T": 0.55, "site_moments_μB": {"Np": 2.65, "V": 0.82, "O2": -0.05}, "with_spin_orbit": {"sizes_of_spin_moments_μB": {"Np": 2.52, "V": 0.83}, "net_spin_moment_μB_per_formula_unit": 4.87}, "without_it_on_the_same_k_points": {"sizes_of_spin_moments_μB": {"Np": 2.65, "V": 0.82}, "net_spin_moment_μB_per_formula_unit": 5.0}, "list_of_orders_from_another_structure_or_filling": [{"order": "spins opposed in 2/3 of the V–V pairs at 2.89 Å, half of the Np–V pairs at 3.75 Å and all of the Np–Np pairs at 4.79 Å", "energy_meV_per_magnetic_atom": -135}, {"order": "spins opposed in 1/3 of the V–V pairs at 2.89 Å, half of the Np–V pairs at 3.75 Å and all of the Np–Np pairs at 4.79 Å", "energy_meV_per_magnetic_atom": -130}, {"order": "spins opposed in 1/3 of the V–V pairs at 2.89 Å, half of the Np–V pairs at 3.75 Å and none of the Np–Np pairs at 4.79 Å", "energy_meV_per_magnetic_atom": -127}, {"order": "parallel spins (1.0 μB on V)", "energy_meV_per_magnetic_atom": 0}, {"order": "spins opposed in all of the V–V pairs at 2.89 Å, half of the Np–V pairs at 3.75 Å and all of the Np–Np pairs at 4.79 Å", "energy_meV_per_magnetic_atom": 139}, {"order": "Np opposed to V (spins opposed in none of the V–V pairs at 2.89 Å, all of the Np–V pairs at 3.75 Å and none of the Np–Np pairs at 4.79 Å)", "energy_meV_per_magnetic_atom": 220}]}, "ground_state": {"method": "r²SCAN+U", "program": "dft", "energy_above_hull_meV_per_atom": 13}, "notes_on_the_results": {"notes": ["By their coarse meshes of k-points, the list's energies can be several meV off.", "The crystal's relaxation began in space group P-31m with 9 atoms in the primitive cell, and didn't keep that symmetry.", "The magnetic order is undecided, since an order that lay near or below parallel spins in rougher runs has no final run on this structure. The values are for the lowest that has one.", "This is the lowest state found from 11 collinear starts. The list's distances and energies, per Np or V atom, are from rougher runs with fewer k-points, on the structure to which parallel spins first relaxed. With the two compared states relaxed and with the full k-points, the best other state (spins opposed in 1/3 of the V–V pairs at 2.89 Å, half of Np–V at 3.75 Å and all of Np–Np at 4.79 Å) lies 6.5 meV per Np or V atom higher. The list leaves out further states, from −112 up. In the list, the states at 0, +139 and +220 are metals.", "Parallel spins gain 224 meV per Np or V atom by a distortion that changes the crystal's symmetry, to which an opposed order led. Much of that gain may come from another filling of the f orbitals, and not from the atoms' moves.", "Another order, which lay 112 meV per Np or V atom below parallel spins in the rougher runs, has no final run on this state's structure. So their lead may be smaller.", "The list is from before parallel spins gained 224 meV per Np or V atom, so its differences hold much of that gain, and aren't couplings of the spins.", "The electrons with a U may settle in several states, and this is the lowest that a search found in this cell. The orbitals with a U have less symmetry than the starting structure, and the atoms were free to follow."]}}